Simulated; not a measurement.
{"subject": "Diffusion of one Ti adatom on Al(111) under 3% of biaxial tension", "series": ["Adatoms on Al(111) under 3% of biaxial tension, in which the adatom changes", "Ti adatoms on Al(111), under strain, in which the biaxial strain changes"], "substrate": "The cell has Al₆₄ and one adatom, in 11.62 × 11.62 Å at 60°, and is 22.4 Å high. It was cut from the fcc crystal (a = 3.990 Å in r²SCAN+rVV10), with close-packed rows along x, and its lowest 32 atoms are held. The clean slab was relaxed in each semilocal method, also from one random shake, which found nothing lower by over 0.02 eV. No other reconstruction was tried, whatever the real face does.", "method": {"r²SCAN+rVV10": "Plane-wave PAW in the DFT code, with a cutoff of 450 eV (the middle of a smooth one), 3 × 3 k-points centred on Γ, Gaussian smearing of 0.15 eV extrapolated to zero, and a dipole correction. Spin is collinear, with a free moment. Each site and saddle is converged to 0.03 eV/Å on DFT's own forces, and each saddle's DFT curvature along its path is negative or nearly zero, unless a doubt says otherwise. Forces had an SCF tolerance of 1e-6 eV an atom, which is looser than the default. Each energy had the default, and the program's search for lower electronic states.", "PBEsol": "Converged in the same way at its own lattice constant (+0.6%), with a cutoff of 420 eV. Its points began at r²SCAN+rVV10's, and it had no search of its own for other sites or paths.", "RPBE": "Converged in the same way at its own lattice constant (+1.9%), with a cutoff of 420 eV. Its points began at r²SCAN+rVV10's, and it had no search of its own for other sites or paths.", "search": "The learned potential PET-MAD-S v1.6.0, corrected to this case's 26 r²SCAN+rVV10 points, proposed the structures. From 6 unlike places it found 1 site and traced 2 paths between sites, and 3 exchanges with one surface atom, of which DFT followed the lowest if it came within about 0.6 eV of the hops. Every energy here is DFT's, but which sites a saddle joins, and the stability of each point in other directions, rest on that corrected potential.", "left_out": "The energies have no zero-point or thermal part, and no spin–orbit coupling. The cell is neutral, and the surface has no defects but those named."}, "known_errors": ["No measurement on a strained, capped, alloyed or partly covered metal was compared. Against 87 measured barriers on flat faces, mostly of metals, r²SCAN+rVV10's median error is 26% (0.08 eV), more often too high than too low, which misses our mark of 20%. Between cases that share an adatom or a substrate and differ by over 0.1 eV, it has the right order in 169 of 186 pairs, with a mean error of 47% of the mean difference. The measurements have errors too, and those of different laboratories sometimes differ severalfold. On the 67 that all three have, the median errors are 25% in r²SCAN+rVV10, 26% in PBEsol and 19% in RPBE.", "Against 26 measured adsorption energies of metal atoms, nearly all on metals, r²SCAN+rVV10's median error is 26% (0.53 eV; always guessing the measured median gives 15%), and it binds too strongly in 21. That misses our mark of 10%.", "A harder search from other starts, begun on another potential, was made for 24 random cases of this sort. It changed none of 31 barriers by over 0.03 eV, and 2 more had a value in only one of the searches. Rearranged structures are only met by chance, and it met one over 0.1 eV below the usual search's lowest in 1 of those cases. In one its lowest site was 1.6 eV (20%) higher.", "In 15 random cases on flat metals, two more layers with a finer k-mesh and more vacuum changed barriers by a mean of 0.01 eV (2% of their mean size) and at most 0.03 eV, and adsorption energies by a mean of 0.04 eV (1% or less of their mean size) and at most 0.14 eV. In 1 case the larger cell gave no barrier. In one more the two cells' lowest sites were unlike structures, 2.8 eV apart.", "In 11 random cases on flat metals, a wider cell changed barriers by a mean of 0.01 eV (3% of their mean size) and at most 0.07 eV, and adsorption energies by a mean of 0.04 eV (1% of their mean size) and at most 0.11 eV. In one more the two cells' lowest sites were unlike structures, 1.1 eV apart."], "meanings": "An adsorption energy is from the clean slab and the free atom, and is negative where the atom binds. A barrier for hopping is the highest saddle on the lowest route that was found from the adatom's lowest site to a copy of it, less that site's energy. A structure counts as rearranged, and not as a site, if an atom of the slab has left its place, or if the adatom lies over 2 Å below where it would touch the slab from above (by covalent radii). In an exchange the adatom takes a surface atom's place, and that atom becomes the adatom. Its barrier also counts from the lowest site.", "energies_eV": {"barrier for hopping, in the easiest direction": {"r²SCAN+rVV10": 0.187, "PBEsol": 0.212, "RPBE": 0.218}, "barrier for exchange with a surface atom": {"r²SCAN+rVV10": 0.531, "PBEsol": 0.258, "RPBE": 0.214}, "adsorption energy": {"r²SCAN+rVV10": -3.006, "PBEsol": -3.791, "RPBE": -3.066}, "energy after an exchange, from the adatom's lowest site": {"r²SCAN+rVV10": -1.967}}, "agreement_between_methods": ["The barrier for hopping spans 0.031 eV among these 3 methods, or 15% of their mean size.", "The adsorption energy spans 0.785 eV among these 3 methods, or 24% of their mean size.", "Of the easiest hop and exchange, the easiest hop is lower in r²SCAN+rVV10 and PBEsol, while the two lie within 0.02 eV in RPBE.", "They agree on the sign of each energy that more than one of them gives."], "rates_per_second": {"about": "At 25, 100, 250 and 400 °C, for crossing one copy of that saddle from the site that its barrier counts from, by transition-state theory with no tunnelling or recrossing. Every method takes r²SCAN+rVV10's prefactors, which treat the adatom alone, on a held slab, as a quantum harmonic oscillator. The prefactors haven't been checked against measurements, and an error of 0.1 eV in a barrier changes a rate 49-fold at 25 °C and 5.6-fold at 400 °C.", "hopping, in the easiest direction": {"prefactor": "3.5e12, 3.5e12, 3.5e12, 3.5e12 (from vibrations of 2.8, 4.5 and 5.6 THz at the site, and 3.6 and 5.6 THz across the saddle)", "r²SCAN+rVV10": "2.4e9, 1.0e10, 5.5e10, 1.4e11", "PBEsol": "9.1e8, 4.8e9, 3.1e10, 8.9e10", "RPBE": "7.2e8, 4.0e9, 2.8e10, 8.1e10", "fastest_over_slowest": "3.3, 2.6, 2, 1.7"}, "exchange with a surface atom": {"prefactor": "3.5e12, 3.5e12, 3.5e12, 3.5e12 (assumed to be that for hopping in the easiest direction, so these rates may be tenfold off or more)", "r²SCAN+rVV10": "3.7e3, 2.3e5, 2.7e7, 3.7e8", "PBEsol": "1.5e8, 1.1e9, 1.1e10, 4.0e10", "RPBE": "8.5e8, 4.5e9, 3.0e10, 8.6e10", "fastest_over_slowest": "2.3e5, 1.9e4, 1.1e3, 2.4e2"}}, "routes_in_r²SCAN+rVV10": {"barrier for hopping, in the easiest direction": "Routes of this height span the whole plane. On the corrected potential one of them has 2 moves, of 1.9 and 1.0 Å, and advances by (-1.5, -2.5) Å.", "barrier for exchange with a surface atom": "On the corrected potential the Al atom that is pushed out ends 3.3 Å from where the adatom was."}, "sites_and_saddles_in_r²SCAN+rVV10": {"lowest site": {"place": "0.3 Å from a bridge", "nearest_neighbours_A": "2 Al at 2.61, 1 Al at 2.80, 1 Al at 3.06", "height_over_the_clean_slab's_outermost_atom_A": 1.93, "most_displaced_atom_of_the_slab": "Al, by 0.32 Å", "adatom's_Bader_charge_e": 0.47, "adatom's_Hirshfeld_moment_muB": 1.99, "cell's_moment_muB": 1.94, "change_in_the_work_function_eV": -0.52, "atoms_around_the_adatom_A": "Ti 0.00 0.00 0.00; Al -1.08 1.33 -1.96; Al 0.62 -1.60 -1.96; Al 1.88 1.08 -1.78; Al -2.19 -1.27 -1.72; Al 0.49 0.28 -4.13; Al 3.48 -1.41 -1.91; Al 0.52 3.72 -1.91"}, "saddle of the hop": {"energy_over_the_lowest_site_eV": 0.187, "place": "0.3 Å from an fcc hollow (above no atom of the second layer)", "nearest_neighbours_A": "1 Al at 2.61, 2 Al at 2.71", "height_over_the_clean_slab's_outermost_atom_A": 2.01, "most_displaced_atom_of_the_slab": "Al, by 0.20 Å", "adatom's_Bader_charge_e": 0.39, "adatom's_Hirshfeld_moment_muB": 2.05, "cell's_moment_muB": 1.83, "change_in_the_work_function_eV": -0.58, "adatom's_rough_share_of_the_motion_along_the_path": 0.64, "atoms_around_the_adatom_A": "Ti 0.00 0.00 0.00; Al 1.36 -0.79 -2.09; Al -0.30 1.86 -1.95; Al -1.76 -0.67 -1.95; Al 2.57 1.77 -1.90; Al -0.25 -3.11 -1.90; Al -3.19 1.84 -1.99"}, "saddle of the exchange": {"energy_over_the_lowest_site_eV": 0.531, "nearest_neighbours_A": "1 Al at 2.55, 2 Al at 2.60, 1 Al at 2.91, 1 Al at 2.92", "height_over_the_clean_slab's_outermost_atom_A": 1.2, "most_displaced_atom_of_the_slab": "Al, by 2.02 Å, with its neighbours 1 Ti at 2.55, 1 Al at 2.60, 1 Al at 2.61 Å", "adatom's_Bader_charge_e": 0.65, "adatom's_Hirshfeld_moment_muB": 1.51, "cell's_moment_muB": 2.09, "change_in_the_work_function_eV": -0.11, "adatom's_rough_share_of_the_motion_along_the_path": 0.46, "atoms_around_the_adatom_A": "Ti 0.00 0.00 0.00; Al -0.02 -2.52 0.38; Al 1.74 1.51 -1.20; Al -1.74 1.52 -1.20; Al -2.41 -1.23 -1.06; Al 2.43 -1.23 -1.06; Al 0.00 0.30 -3.05; Al 0.00 3.84 -1.21"}, "end of the exchange": {"energy_over_the_lowest_site_eV": -1.967, "nearest_neighbours_A": "1 Al at 2.76, 2 Al at 2.83, 2 Al at 2.87, 2 Al at 2.92, 2 Al at 2.93, 1 Al at 3.14", "height_over_the_clean_slab's_outermost_atom_A": 0.06, "most_displaced_atom_of_the_slab": "Al, by 3.27 Å, with its neighbours 2 Al at 2.57, 1 Al at 2.81, 1 Ti at 3.14 Å", "place": "in the place of the atom that it pushed out", "adatom's_Bader_charge_e": 0.98, "adatom's_Hirshfeld_moment_muB": 0.36, "cell's_moment_muB": 0.32, "change_in_the_work_function_eV": 0.12, "atoms_around_the_adatom_A": "Ti 0.00 0.00 0.00; Al -1.35 -0.78 -2.27; Al 0.08 1.67 -2.29; Al 1.49 -0.77 -2.29; Al -2.86 0.28 -0.12; Al -1.19 -2.61 -0.12; Al 2.92 0.07 -0.06; Al 1.52 2.50 -0.06; Al 1.61 -2.44 -0.06; Al -1.31 2.62 -0.06; Al -2.21 -1.28 1.83; Al -2.82 1.78 -2.35; Al 0.14 -3.33 -2.35; Al 3.01 1.74 -2.34"}}, "clean_surface": {"work_function_eV": {"r²SCAN+rVV10": 4.02, "PBEsol": 3.98, "RPBE": 3.85}}, "free_atom": {"moment_muB": {"r²SCAN+rVV10": 4.0, "PBEsol": 4.0, "RPBE": 3.7}, "note": "Each is that method's lowest state, while the real atom has 2 unpaired electrons (by ASE's table)."}, "run_times": ["r²SCAN+rVV10 relaxation of a bulk metal in the DFT code (1 atoms): 7 s on 8 vCPUs (AMD EPYC).", "r²SCAN+rVV10 relaxation of a clean slab (64 atoms): 92 s on 16 vCPUs (AMD EPYC).", "search for sites and paths on the learned potential PET-MAD-S v1.6.0 (65 atoms): 282 s on 8 vCPUs (Intel Xeon).", "r²SCAN+rVV10 single points that steer the search in the DFT code, 7 runs (65 atoms): 9 to 40 s each on one H100.", "search for sites and paths on the learned potential PET-MAD-S v1.6.0, corrected to the DFT points so far, 4 runs (65 atoms): 215 to 371 s each on 8 vCPUs (AMD EPYC, Intel Xeon).", "r²SCAN+rVV10 points that settle a minimum, and its search for lower states, in the DFT code, 2 runs (65 atoms): 26 to 44 s each on one H100.", "r²SCAN+rVV10 points that settle a saddle, and its search for lower states, in the DFT code, 3 runs (65 atoms): 43 to 56 s each on one H100.", "r²SCAN+rVV10 single point of a clean slab, with the search for lower states, in the DFT code (64 atoms): 151 s on 16 vCPUs (AMD EPYC 9755).", "r²SCAN+rVV10 states of a free atom in the DFT code (1 atoms): 146 s on 8 vCPUs (AMD EPYC).", "r²SCAN+rVV10 single points for the adatom's vibrations in the DFT code, 2 runs (65 atoms): 23 to 30 s each on one H100.", "PBEsol relaxation of a bulk metal in the DFT code (1 atoms): 5 s on 8 vCPUs (AMD EPYC).", "PBEsol relaxation of a clean slab, 2 runs (64 atoms): 7 to 57 s each on 16 vCPUs (AMD EPYC).", "PBEsol single point of a clean slab, with the search for lower states, in the DFT code (64 atoms): 96 s on 16 vCPUs (Intel Xeon 6975P-C).", "PBEsol states of a free atom in the DFT code (1 atoms): 24 s on 8 vCPUs (AMD EPYC).", "PBEsol points that settle a minimum, and its search for lower states, in the DFT code (65 atoms): 24 s on one H100.", "PBEsol points that settle a saddle, and its search for lower states, in the DFT code, 3 runs (65 atoms): 35 to 43 s each on one H100.", "RPBE relaxation of a bulk metal in the DFT code (1 atoms): 6 s on 8 vCPUs (AMD EPYC).", "RPBE relaxation of a clean slab, 2 runs (64 atoms): 11 to 60 s each on 16 vCPUs (AMD EPYC, Intel Xeon).", "RPBE single point of a clean slab, with the search for lower states, in the DFT code (64 atoms): 108 s on 16 vCPUs (AMD EPYC 9755).", "RPBE states of a free atom in the DFT code (1 atoms): 65 s on 8 vCPUs (AMD EPYC).", "RPBE points that settle a minimum, and its search for lower states, in the DFT code (65 atoms): 37 s on one H100.", "RPBE points that settle a saddle, and its search for lower states, in the DFT code, 3 runs (65 atoms): 32 to 45 s each on one H100."]}